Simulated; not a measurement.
{"step": "CH3CH(CH3)NC(CH3)NC(CH3)CH3* → CH3CH(CH3)NC(CH3)N* + CH3CCH3*", "face": "θ-CuAl₂(101)", "about": "Part of a network of reactions for the thermal atomic layer deposition of CuAl2 on itself. The slab was cut from the crystal at rev-vdW-DF2's lattice (a = 6.044, c = 4.870 Å), and is 6.3 Å thick, with its lowest 42% of atoms held and Al and Cu outermost. In rev-vdW-DF2 its surface energy is 20% above that of the lowest face that was tried, (001), at chemical potentials midway between those of the film's equilibria with its two neighbouring solids. In rev-vdW-DF2's tests of this slab with Cl, CO and an adatom, a finer k-mesh than the energies' moved an energy of adsorption by up to 0.03 eV (2.5%), a wider cell (where the site was the same) by 0.01 eV (1.1%), and more held layers by 0.11 eV (10.4%), where the percentages are of those energies' mean size. By rev-vdW-DF2's static energies this ending would take up more Al even at the film's Al-poor limit, so a lone fragment here binds to a face that would probably be partly covered. The film is taken to be this form of the crystal, though it may grow in another, or be amorphous.", "method": "Plane-wave PAW DFT in our DFT code. rev-vdW-DF2 made the structures and vibrations, from starts that learned potentials proposed, and r²SCAN+rVV10, optB88-vdW and RPBE are single points on those structures. optB88-vdW is close kin to rev-vdW-DF2, so their agreement shows little, and RPBE has no dispersion, so it binds large fragments too weakly. A star marks what is adsorbed. Each fragment is alone in its cell on a clean face, where a film that grows is crowded and rough. Energies are electronic, with no zero-point energy unless they say so. The slab is Al64Cu32, with its lowest 40 atoms held, in a cell of 1.88 nm² by 25 Å, with a dipole correction. Its k-mesh is 2×2 shifted for structures and 2×2 shifted for energies, which are extrapolated from a Gaussian smearing of 0.2 eV. Each energy had a search for lower electronic states. rev-vdW-DF2's also tested for a magnet, and the other methods have spin only where it found one. Wavenumbers are with the slab held still, so by the reduced mass the stretch of a bond to one of its atoms is too low, by up to about half where that atom is much the lighter. Reactants and products are each at their lowest found, and apart, from runs that aren't among those timed here. Free molecules and solids were relaxed in rev-vdW-DF2 too, in cells and meshes of their own, and each method has one cutoff for them and the slab. Atoms count as bonded within 1.22 times the sum of their covalent radii plus 0.1 Å, and hollows of different stacking aren't told apart.", "search": "The learned potential PET-MAD began 18 scans and 40 guesses with the bonds half made, and refined the lowest, which it also tried at 24 other places. Another learned potential climbed from 32 copies of the lowest tops. DFT tried 3 of the lowest paths, and a lower one may exist. Moves between sites and conformers are taken to be faster than the step. One calculator jumped between all these structures, which is the likely cause of any warning on its trajectory's energy.", "known_errors": ["Against 15 barriers of small molecules on Ru, Rh, Ir and NiAl, derived from measurements (three are those of functionals that match molecular beams, one of them RPBE), the mean absolute error was 0.41 eV (46% of the mean size) in rev-vdW-DF2, 0.50 (55%) in r²SCAN+rVV10, 0.35 (39%) in optB88-vdW and 0.16 (18%) in RPBE. On average rev-vdW-DF2 put the 7 from the gas 0.56 eV (77%) too low, the 5 splittings on the surface 0.29 eV (31%) too low and the 3 recombinations 0.28 eV (22%) too high. In rev-vdW-DF2, 29 differences between them of over 0.2 eV (0.87 on average) were 58% off, and 86% had the right sign. So rev-vdW-DF2 missed our pass mark (0.2 eV and 25%, with differences under 50% off and 85% right in sign). RPBE met it. Trends between faces are barely tested. No measured case had a halogen, a precursor or a large ligand, or was on Mo or a silicide.", "A random 162 steps were searched again on PET-MAD alone, about three times as hard and from another seed. In rev-vdW-DF2 its top was over 0.1 eV lower (about 14% of a typical barrier) in 24, and that much higher in 11. Only 10 of the lower ones were converged saddles that lead to the products, and those were at most 0.5 eV lower.", "As a test of the program alone, VASP made r²SCAN+rVV10 single points on the same structures for 1099 steps of smaller fragments without spin. Its barriers differed from our DFT code's by a mean 0.004 eV (0.6% of their mean size), and by at most 0.03."], "outcome": "The top is a saddle that was converged on DFT's forces, with a negative curvature along its mode. DFT relaxations from its two sides gave the structures before and after it. Those could stop at 0.05 eV/Å, so either may be a shelf and no true minimum.", "top_above_the_reactants_eV": {"rev-vdW-DF2": 0.96, "r²SCAN+rVV10": 0.88, "optB88-vdW": 0.87, "RPBE": 0.88, "range": "0.09 eV, 10% of their mean size (0.09 eV without RPBE)"}, "top_above_the_free_molecule_eV": {"rev-vdW-DF2": -1.3, "r²SCAN+rVV10": -1.69, "optB88-vdW": -1.5, "RPBE": 0.49, "range": "2.18 eV, 175% of their mean size (0.39 eV without RPBE)", "signs": "differ, but only by RPBE's"}, "reaction_energy_eV": {"rev-vdW-DF2": -0.06, "r²SCAN+rVV10": -0.16, "optB88-vdW": -0.12, "RPBE": -0.34, "range": "0.28 eV, 165% of their mean size (0.10 eV without RPBE)", "signs": "agree"}, "rates": {"about": "By transition-state theory, at kT/h over the highest in free energy of the top and the two sides, with no tunnelling, diffusion or count of equivalent paths. Where two fragments meet, a constant is per site, and is to be multiplied by both coverages. The adsorbate's atoms vibrate harmonically on a rigid slab, with imaginary modes and those under 50 cm⁻¹ raised to that, which understates the entropy of what is loosely bound.", "°C": [200, 300, 400], "forward": {"rev-vdW-DF2_zero_point_change_to_the_top_eV": -0.11, "rev-vdW-DF2_prefactor_over_the_top_at_300_°C_per_s": "3.7e+13", "log10_rate_constant_per_s": {"rev-vdW-DF2": [4.4, 6.1, 7.3], "r²SCAN+rVV10": [5.2, 6.8, 7.9], "optB88-vdW": [5.4, 6.9, 8.0], "RPBE": [5.2, 6.8, 7.8], "range": [1.0, 0.8, 0.7], "range_without_RPBE": [1.0, 0.8, 0.7]}}, "backward": {"rev-vdW-DF2_zero_point_change_to_the_top_eV": -0.02, "rev-vdW-DF2_prefactor_over_the_top_at_300_°C_per_s": "2.2e+12", "log10_rate_constant_per_s": {"rev-vdW-DF2": [1.6, 3.5, 4.8], "r²SCAN+rVV10": [1.4, 3.3, 4.7], "optB88-vdW": [2.0, 3.8, 5.1], "RPBE": [-0.5, 1.7, 3.3], "range": [2.5, 2.1, 1.8], "range_without_RPBE": [0.6, 0.5, 0.4]}}, "from_the_gas": {"about": "Of an ideal gas that is trapped at every collision, and then either leaves or takes this step, on 15 sites a nm².", "collisions_per_site_and_s_at_10_Pa": [6800.0, 6200.0, 5700.0], "log10_chance_per_collision": {"rev-vdW-DF2": [0.0, 0.0, 0.0], "r²SCAN+rVV10": [0.0, 0.0, 0.0], "optB88-vdW": [0.0, 0.0, 0.0], "RPBE": [-11.6, -10.6, -9.9], "range": [11.6, 10.6, 9.9], "range_without_RPBE": [0.0, 0.0, 0.0]}}}, "in_rev-vdW-DF2": {"apart": {"CH3CH(CH3)NC(CH3)NC(CH3)CH3*": "C to 1 Al; N to 1 Al and 1 Cu; N to 1 Al", "CH3CH(CH3)NC(CH3)N*": "C to 1 Al; N to 2 Al and 1 Cu; N to 1 Al", "CH3CCH3*": "C to 1 Al and 1 Cu"}, "along_the_path": {"before": {"eV_against_the_top_on_the_structures_mesh": -0.9, "parting_C5–N10_Å": 1.53, "bonded": "C to 1 Al; N to 1 Al and 1 Cu; N to 1 Al"}, "top": {"eV_against_the_top_on_the_structures_mesh": 0.0, "parting_C5–N10_Å": 2.42, "bonded": "C to 1 Al; N to 1 Al and 1 Cu; N to 1 Al"}, "after": {"eV_against_the_top_on_the_structures_mesh": -0.67, "parting_C5–N10_Å": 3.27, "bonded": "C to 1 Al and 1 Cu; N to 2 Al and 1 Cu; C to 1 Al; N to 1 Al"}}, "at_the_top": {"bonds_to_the_slab_Å": {"C5–Al(s)": [1.99], "N10–Al(s)": [1.88], "N10–Cu(s)": [2.0], "N16–Al(s)": [1.93]}, "own_bonds_Å": {"C1–C5": 1.49, "C5–C6": 1.49, "N10–C11": 1.34, "C11–C12": 1.51, "C11–N16": 1.34, "N16–C17": 1.48, "C17–C19": 1.53, "C17–C23": 1.53}, "bader_charge_e": -1.81, "bader_charges_e": {"C1": 0.01, "C5": -0.55, "C6": 0.0, "N10": -1.44, "C11": 1.0, "C12": 0.01, "N16": -1.36, "C17": 0.35, "C19": 0.01, "C23": 0.01}, "work_function_eV": {"clean": 4.58, "with_it": 3.77}, "d_band_centre_of_the_bonded_atoms_when_clean_eV": -3.3, "largest_move_of_a_slab_atom_Å": 0.26, "wavenumbers_cm-1": "204i 48 62 72 90 117 126 137 158 161 188 198 204 222 233 242 251 266 314 331 380 423 469 484 554 595 617 825 850 864 880 902 926 953 962 984 1002 1021 1109 1132 1139 1155 1160 1300 1315 1318 1324 1338 1348 1356 1366 1368 1387 1405 1410 1422 1424 1429 1433 1437 1441 1449 2879 2884 2911 2918 2922 2928 2934 2937 2974 2985 2987 2990 3007 3012 3017 3048", "structure_Å": "C1 0.00 0.00 2.55; H2 -0.44 0.81 3.17; H3 -0.81 -0.44 1.95; H4 0.37 -0.76 3.27; C5 1.11 0.58 1.74; C6 2.25 1.14 2.52; H7 2.43 0.59 3.47; H8 3.18 1.20 1.94; H9 1.99 2.18 2.80; N10 2.10 -1.47 0.92; C11 2.23 -2.40 1.87; C12 3.16 -2.13 3.03; H13 3.86 -1.33 2.75; H14 2.59 -1.79 3.91; H15 3.73 -3.02 3.32; N16 1.53 -3.55 1.80; C17 1.46 -4.48 2.95; H18 1.60 -3.88 3.86; C19 0.06 -5.09 3.00; H20 -0.71 -4.31 3.07; H21 -0.04 -5.75 3.87; H22 -0.14 -5.69 2.10; C23 2.54 -5.56 2.90; H24 3.55 -5.14 2.77; H25 2.53 -6.15 3.83; H26 2.36 -6.25 2.06; Al(s) 0.80 1.22 -0.12; Al(s) 3.30 -1.05 -0.47; Cu(s) 0.62 -1.50 -0.43; Al(s) 0.93 -3.89 -0.01"}}, "notes": ["Whatever has over nine atoms other than H is in a wider cell than the rest. Each energy is taken against its own cell's clean slab.", "No barrier was sought between the gas and its adsorbed state."], "run_times": ["a search for a fragment's poses with the learned potential PET-MAD (122 atoms): 1,300 s on 16 vCPUs (AMD EPYC).", "a search for a step's saddles with the learned potential PET-MAD (122 atoms): 1,625 s on 16 vCPUs (AMD EPYC).", "rev-vdW-DF2 search for a saddle and its ends in our DFT code, with the learned potential PET-MAD choosing the steps (122 atoms): 3,149 s on 16 vCPUs (Intel Xeon).", "rev-vdW-DF2 relaxation of a slab in our DFT code (96 atoms): 142 s on 16 vCPUs (Intel Xeon).", "rev-vdW-DF2 single point on a slab in our DFT code, with a search for lower electronic states, 3 runs (96 to 122 atoms): 40 to 316 s each on 16 vCPUs (AMD EPYC, Intel Xeon).", "r²SCAN+rVV10 single point on a slab in our DFT code, with a search for lower electronic states, 2 runs (96 to 122 atoms): 120 to 136 s each on 16 vCPUs (AMD EPYC, Intel Xeon).", "optB88-vdW single point on a slab in our DFT code, with a search for lower electronic states, 2 runs (96 to 122 atoms): 31 to 115 s each on 16 vCPUs (AMD EPYC, Intel Xeon).", "RPBE single point on a slab in our DFT code, with a search for lower electronic states, 2 runs (96 to 122 atoms): 27 to 45 s each on 16 vCPUs (AMD EPYC).", "searches for saddles and their ends with a learned potential, and not DFT (122 atoms): 19 s on one shared H100.", "rev-vdW-DF2 force constants of an adsorbate by finite differences in our DFT code, 5 runs (122 atoms): 724 to 2,564 s each on 16 vCPUs (AMD EPYC, Intel Xeon)."]}